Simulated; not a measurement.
{"fragment": "OH", "formula": "HO", "covered_by": "CO*, 10 in the cell, or 9.4 a nm²", "face": "Rh(211)", "about": "Part of a network of reactions for the thermal atomic layer deposition of Rh on itself. The slab was cut from the crystal at rev-vdW-DF2's lattice (a = 3.811 Å), and is 8.4 Å thick, with its lowest 50% of atoms held. It has (111) terraces three atoms wide, between (100) steps. In rev-vdW-DF2's tests of this slab with Cl, CO and an adatom, a finer k-mesh than the energies' moved an energy of adsorption by up to 0.02 eV (1.3%), a wider cell (where the site was the same) by 0.006 eV (0.4%), and more held layers by 0.03 eV (1.7%), where the percentages are of those energies' mean size. The clean slab has no moment in rev-vdW-DF2, but r²SCAN+rVV10 has a magnetic state that is 2 meV an atom lower, which isn't used.", "method": "Plane-wave PAW DFT in our DFT code. rev-vdW-DF2 made the structures and vibrations, from starts that learned potentials proposed, and r²SCAN+rVV10, optB88-vdW and RPBE are single points on those structures. optB88-vdW is close kin to rev-vdW-DF2, so their agreement shows little. RPBE has no dispersion, so it binds large fragments too weakly, to the slab and to each other. A star marks what is adsorbed. Energies are electronic, with no zero-point energy unless they say so. PET-MAD ran with D3 dispersion. The slab is Rh72, with its lowest 36 atoms held, in a cell of 1.07 nm² by 25 Å, with a dipole correction. Its k-mesh is 2×2 shifted for structures and 3×3 for energies, which are extrapolated from a Gaussian smearing of 0.2 eV. Each energy had a search for lower electronic states. rev-vdW-DF2's also tested for a magnet, and the other methods have spin only where it found one. In a bond or a structure the slab's atoms are marked (s) and the layer's (l), and z is from the slab's highest atom under the layer alone. Atoms count as bonded within 1.22 times the sum of their covalent radii plus 0.1 Å, and hollows of different stacking aren't told apart. Wavenumbers are with the slab held still, so by the reduced mass the stretch of a bond to one of its atoms is too low, by up to about half where that atom is much the lighter. The layer is held still too, so the stretch of a heavy atom's bond to one of its light atoms can be several times too low. The layer's copies are spectators, and whatever the equation names is added to them. Every structure has that same count, which stay whole on the slab but are arranged anew, and its energy is taken against the layer alone, as its own search arranged it, which needn't be the lowest way. What is added can squeeze the spectators into the rest of a small cell, which can cost more than on a wide face at this coverage. Only a metal atom that is added, bare or in a complex, may bond to spectators, and not if one of its ligands is their like. Any other bond to one counts as another species, and so as another step. Whether such a layer would form, or last at a process's temperature, isn't tested here.", "the_layer_alone_in_rev-vdW-DF2": {"copies_by_their_bonds": {"C to 2 Rh": 7, "C to 1 Rh": 2, "C to 3 Rh": 1}}, "known_errors": ["Against 9 binding energies of H, O and small molecules on Ru, Rh and Ir, derived from measurements, the mean absolute error was 0.33 eV (29% of the mean size) in rev-vdW-DF2, 0.49 (43%) in r²SCAN+rVV10, 0.33 (29%) in optB88-vdW and 0.29 (25%) in RPBE. In rev-vdW-DF2, all of them were too strong. RPBE's error is mostly that of NH₃ and two alkanes, which it binds too weakly or not at all. In rev-vdW-DF2, 7 differences between them of over 0.2 eV (0.61 on average) were 25% off, and 100% had the right sign. So rev-vdW-DF2 missed our pass mark (0.2 eV and 25%, with differences under 50% off and 85% right in sign). Trends between faces are barely tested. No measured case had a halogen, a precursor or a large ligand, or was on Mo or a compound.", "That check is of clean faces. Among spectators only two values were checked, water's binding among O on Ru and CO's barrier to burning among O on Rh (with 0.44 of a layer, against the measured 0.5), and the mean absolute error was 0.18 eV (20% of the mean size) in rev-vdW-DF2, 0.33 (37%) in r²SCAN+rVV10, 0.18 (21%) in optB88-vdW and 0.27 (30%) in RPBE. These are too few for a pass.", "A lower arrangement may exist. A fragment that is no step's reactant has seldom had such a start.", "Of 161 random states and tops on covered faces, a search twice as long from another seed found one lower by over 0.1 eV for 29 (18%), by 1.12 eV at most, and only a higher one for 25. It found one for 1 of the 2 that had none.", "In 14 random cases with no spin in the narrower cells, VASP's r²SCAN+rVV10 gave the saddles' heights over their two ends within 0.008 eV of this program's on average (1.0% of their mean size), and 0.04 eV at worst."], "search": "The learned potential PET-MAD relaxed 68 starts, and then 32 changes to the lowest. Some were set aside, as it bonded to a spectator (2 starts). Another learned potential relaxed the lowest again. DFT relaxed 5 of the proposed structures.", "reaction": "H2O(g) → OH* + 0.5 H2(g)", "its_energy_eV": {"covered": {"rev-vdW-DF2": 0.0, "r²SCAN+rVV10": -0.18, "optB88-vdW": 0.0, "RPBE": 0.75, "range": "0.93 eV, 400% of their mean size (0.18 eV without RPBE)", "signs": "differ, but only by RPBE's"}, "clean": {"rev-vdW-DF2": -0.58, "r²SCAN+rVV10": -0.7, "optB88-vdW": -0.62, "RPBE": -0.2}}, "rise_from_the_clean_face_eV": {"rev-vdW-DF2": 0.58, "r²SCAN+rVV10": 0.52, "optB88-vdW": 0.62, "RPBE": 0.94, "range": "0.42 eV, 63% of their mean size (0.10 eV without RPBE)", "signs": "agree"}, "in_rev-vdW-DF2": {"bonded": "O to 2 Rh", "bonded_on_the_clean_face": "O to 2 Rh", "bonds_to_the_slab_Å": {"O1–Rh(s)": [2.04, 2.05]}, "own_bonds_Å": {"O1–H2": 0.98}, "bader_charge_e": -0.35, "bader_charges_e": {"O1": -0.93, "H2": 0.59}, "work_function_eV": {"the_layer_alone": 6.87, "with_it": 6.81}, "wavenumbers_cm-1": "134 389 451 670 810 3517", "to_the_nearest_spectators_Å": ["H2–O(l) 2.28", "H2–O(l) 2.74", "O1–C(l) 2.75"], "structure_Å": "O1 0.00 0.00 1.42; H2 0.61 0.66 1.83; Rh(s) 0.86 -1.12 -0.06; Rh(s) -1.22 0.69 -0.06; O(l) 2.81 1.07 1.42; O(l) 1.02 3.37 1.83; C(l) -2.05 1.84 1.42"}, "run_times": ["a search for a fragment's layers with the learned potential PET-MAD (116 atoms): 4,606 s on 16 vCPUs (AMD EPYC).", "anneals by molecular dynamics, and relaxations with a learned potential, and not DFT (92 atoms): 106 s on one shared H100.", "relaxations with a learned potential, and not DFT, 2 runs (92 to 94 atoms): 2 to 3 s each on one shared H100.", "rev-vdW-DF2 relaxation of a slab in our DFT code, 9 runs (92 to 94 atoms): 108 to 341 s each on 16 vCPUs (AMD EPYC, Intel Xeon).", "rev-vdW-DF2 single point on a slab in our DFT code, with a search for lower electronic states, 3 runs (92 to 94 atoms): 31 to 668 s each on 16 vCPUs (AMD EPYC).", "a search for a fragment's poses with the learned potential PET-MAD (74 atoms): 96 s on 16 vCPUs (AMD EPYC).", "a search for a fragment's poses among spectators with the learned potential PET-MAD (94 atoms): 393 s on 16 vCPUs (Intel Xeon).", "r²SCAN+rVV10 single point on a slab in our DFT code, with a search for lower electronic states, 2 runs (92 to 94 atoms): 217 to 237 s each on 16 vCPUs (AMD EPYC).", "optB88-vdW single point on a slab in our DFT code, with a search for lower electronic states, 2 runs (92 to 94 atoms): 131 to 137 s each on 16 vCPUs (Intel Xeon).", "RPBE single point on a slab in our DFT code, with a search for lower electronic states, 2 runs (92 to 94 atoms): 54 to 92 s each on 16 vCPUs (AMD EPYC).", "rev-vdW-DF2 force constants of an adsorbate by finite differences in our DFT code (94 atoms): 250 s on 16 vCPUs (AMD EPYC)."]}